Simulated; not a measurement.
{"formula": "ZnIn3Ga3Ge2", "space_group": "P-62m", "property": "optical response and colour of a metal", "method": {"name": "r²SCAN", "program": "dft", "known_error": "In our tests on 21 metals, its reflectance near 633 nm missed the measured one by 4 percentage points in the median, but by 19 to 28 in copper, TiN and AuAl₂, and in an earlier test by 38 in VN."}, "notes": ["The spectrum is that of independent particles, without local fields or spin–orbit coupling. The free electrons' damping isn't calculated, but taken as 0.1 eV. The transitions between bands are smeared by 0.1 eV, and their lifetimes, which would smooth peaks and dips, are left out.", "A reflectance is a flat surface's at normal incidence, and the colour is that of its mirror reflection in daylight. They and ε are means over polarisations. The film is free-standing and has that mean ε, and the sunlight is AM1.5G. The sphere is far smaller than the wavelength, and a value for a range is a mean over photon energy.", "The lowest plasmon is taken as the first energy at which ε₁ rises through zero with an ε₂ under 2, or under 5 if that zero is sharp. The strongest peak of energy loss can lie far higher. Over 8 eV ε₁ often grazes zero, so the plasmon can be many eV wide, and another zero could have counted. Its energy hasn't been tested against measurement."], "values": {"unscreened_plasma_energy_of_free_electrons_eV": 6.79, "least_unscreened_plasma_energy_over_polarisations_eV": 6.67, "polarisation_of_plasmon_and_onset": "none, as they are those of the mean ε", "lowest_plasmon_eV": 13.02, "interband_onset_eV": null, "reflectance_percent": {"450 nm": 84, "550 nm": 85, "633 nm": 82, "650 nm": 82}, "permittivity_at_633_nm": {"ε1": -42, "ε2": 39}, "interband_ε2": {"0.5 eV": 163, "0.75 eV": 96, "1 eV": 99, "1.25 eV": 74, "1.5 eV": 59, "2 eV": 37, "3 eV": 10, "5 eV": 2.1}, "plasmonic_quality_−ε1/ε2_at_633_nm": 1.1, "colour_CIELAB": {"L*": 93, "a*": -1, "b*": 0, "C*": 1}, "sunlight_absorbed_by_an_opaque_piece_percent": 17, "daylight_through_a_10_nm_film_percent": 8, "width_of_hyperbolic_range_eV": 0.0, "absorption_of_a_small_sphere_in_water_um2_per_um3": {"400 to 700 nm": 4.5, "700 to 1350 nm": 1.6}, "mean_interband_ε2_from_800_to_2500_nm": 93}, "structure": {"cell": {"a": 7.127, "c": 4.244}, "sites": [["Zn", "1a", 0, 0, 0], ["In", "3f", 0.3998, 0, 0], ["Ga", "3g", 0.7516, 0, 0.5], ["Ge", "2d", "1/3", "2/3", 0.5]], "relaxed_in": "r²SCAN", "starting_structure": "a calculated one from the Alexandria database"}, "ground_state": {"method": "r²SCAN", "program": "dft", "energy_above_hull_meV_per_atom": 133, "magnetic_order": "none"}, "notes_on_the_results": {"notes": ["The free electrons' plasma energy is 6.79 eV (6.7 across c and 7.0 along c). With the transitions between bands, the lowest plasmon lies at 13.02 eV, where the mean ε₁ rises through zero and ε₂, with the free electrons' part, is 0.18.", "The mean ε₂ of the transitions between bands is already over 1 at 0.3 eV, the lowest energy that is looked at, so no onset is given. A clear window, in which it stays under 1 just above the plasmon, is looked for only where the plasmon lies under 5 eV.", "At 633 nm, depending on the polarisation, it reflects 85% across c and 78% along c, a contrast of 7 points.", "The absorption of a small sphere of it in water has no strong, clear peak between 0.5 and 5 eV, but rises to 46 μm² per μm³ by 5 eV. The sphere's plasmon needs ε₁ near −3.5 and a small ε₂."]}, "run_times": {"this_property": ["r²SCAN single point with independent-particle optics (9 atoms, 360 k-points, 114 bands, k·p interpolation between the k-points): 2.9 min on 4 vCPUs (Intel Xeon)."]}}